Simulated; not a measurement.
{"formula": "MoMnFe", "space_group": "Imma", "property": "electric field gradients and quadrupole couplings", "method": {"name": "r²SCAN", "program": "dft", "known_error": "In our tests on 74 crystals, none a known magnet or with a U, 83 quadrupole couplings lay typically 10% from the measured ones, but small ones can be far off, and in four salts with nearly degenerate d orbitals Fe's Mössbauer splittings were mostly 1.6 to 3 times too large."}, "notes": ["The gradients are for atoms at rest. Vzz is the tensor's principal value of largest size. A coupling is the size of eQVzz/h, for the isotope's tabulated quadrupole moment Q (Stone, IAEA, INDC(NDS)-0833, 2021).", "The remaining notes are on the crystal's structure and ground state.", "r²SCAN puts the magnetic metals Cr, Fe and Co too low in energy beside many of their compounds, so one that has been made can seem unstable, most of all where that element is among its competing phases.", "r²SCAN can give a metal moments that are too large, or that the real one lacks, and can choose the wrong order."], "caution": "Some of these results are doubtful; see the notes after them.", "structure": {"cell": {"a": 4.741, "b": 4.729, "c": 6.834}, "sites": [["Mo", "4e", 0, 0.25, 0.6241], ["Mn", "4c", 0.25, 0.25, 0.25], ["Fe", "4a", 0, 0, 0]], "relaxed_in": "r²SCAN", "starting_structure": "a calculated one from the Alexandria database"}, "values": {"sites": {"Mo": {"Vzz_1e21_V_per_m2": -2.3, "asymmetry": 0.54, "isotope": "95Mo", "quadrupole_coupling_size_MHz": 1.22, "highest_NQR_line_MHz": 0.349}, "Mn": {"Vzz_1e21_V_per_m2": 2.47, "asymmetry": 0.71, "isotope": "55Mn", "quadrupole_coupling_size_MHz": 19.7, "highest_NQR_line_MHz": 5.47}, "Fe": {"Vzz_1e21_V_per_m2": -2.73, "asymmetry": 0.47}}}, "ground_state": {"method": "r²SCAN", "program": "dft", "energy_above_hull_meV_per_atom": 172, "magnetic_order": "ferrimagnetic"}, "notes_on_the_results": {"notes": ["By Löwdin's projections, Mn's d orbitals hold 5.81 electrons, and dxy + dx²−y² − (dxz + dyz)/2 − dz² is +0.06, with z along the axis of Vzz. These counts move charge from anions to cations, so they compare only between sites with like neighbours, and to about 0.03 electron. A positive imbalance makes Vzz more positive, but uneven p orbitals, which aren't counted, often outweigh it.", "At Mo and Fe, a coarser mesh of k-points may change the gradient by up to a quarter, or by 0.04 × 10²¹ V/m² where it is small.", "The gradients are those of the magnetic state, whose order, uneven filling of the orbitals or slight distortion can give a site a gradient or an asymmetry that the structure's symmetry forbids. Where it makes a site's atoms differ, the largest is given. Vzz runs from −1.34 to +2.47 at Mn. An NQR line leaves out the hyperfine field of that order, which would split it.", "The remaining notes are on the crystal's structure and ground state.", "In its magnetic order, a distortion strains the crystal by up to 1.1% and shifts atoms by up to 0.01 Å, which is averaged out in the structure that is given."]}, "run_times": {"this_property": ["r²SCAN single point with electric field gradients, 2 runs (6 atoms, spin-polarised): 2.1 min (2,400 k-points) and 3.6 min (17×17×17 k-mesh) on 16 vCPUs (Intel Xeon).", "r²SCAN single point (6 atoms, 1,152 k-points, spin-polarised): 3.6 min on 16 vCPUs (Intel Xeon).", "Together these used 2.5 vCPU-hours."]}}